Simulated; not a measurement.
{"formula": "Ca3Sn2O7", "space_group": "Cmcm", "property": "Seebeck coefficient against doping and temperature", "of": {"carriers": "holes"}, "method": {"name": "Boltzmann equation at a constant relaxation time, on r²SCAN's bands with spin–orbit coupling", "program": "The DFT code and BoltzTraP2 26.3.1", "known_error": "In our only tests with gaps over 1 eV in r²SCAN, on three oxides and TiCoSb, whose gaps reach 2.2 eV, it fell short of all 14 measured coefficients, typically by a third. Our checks add no k-points between the lines that a note describes, so a value can occasionally be off by several times what they show, above all where many bands cross near an edge, as in a supercell."}, "notes": ["Each mass is that of one parabolic band with as many holes and the same conductivity or Seebeck coefficient.", "While one sign of carrier conducts, the coefficient depends on how the relaxation time changes with energy, and not on its length. The second set of values has scattering in proportion to the density of states, which in doped crystals missed measurements by more, nearly always falling short, and sometimes had the wrong sign.", "Doping only moves the Fermi level in the static crystal's bands, which is crude at 10²¹ per cm³. Phonon drag and polarons are left out, and whether the crystal can be so doped or so heated isn't calculated.", "The remaining notes are on the crystal's structure and ground state.", "The gap in r²SCAN is typically 20 to 30% too narrow, by our tests."], "caution": "Some of these results are doubtful; see the notes after them.", "structure": {"cell": {"a": 19.688, "b": 5.682, "c": 5.629}, "sites": [["Ca", "4c", 0, 0.2271, 0.25], ["Ca", "8g", 0.1911, 0.2401, 0.25], ["Sn", "8g", 0.1005, 0.7465, 0.25], ["O", "4c", 0, 0.6396, 0.25], ["O", "8e", 0.0765, 0, 0], ["O", "8e", 0.3753, 0, 0], ["O", "8g", 0.2002, 0.8415, 0.25]], "relaxed_in": "r²SCAN", "starting_structure": "a guess, made by putting other elements into another crystal's structure, and relaxing or resizing it with learned potentials"}, "values": {"net_doping_per_cm3": [1e+18, 1e+19, 1e+20, 1e+21], "seebeck_coefficient_microvolt_per_K": {"300 K": [651, 453, 259, 97], "600 K": [753, 555, 358, 176], "900 K": [818, 619, 422, 232]}, "seebeck_coefficient_with_scattering_by_density_of_states_microvolt_per_K": {"300 K": [598, 400, 204, 47], "600 K": [687, 489, 292, 105], "900 K": [746, 548, 350, 158]}, "seebeck_coefficient_by_axis_microvolt_per_K": {"a": {"300 K": [720, 521, 317, 104], "600 K": [801, 603, 405, 219], "900 K": [882, 684, 486, 296]}, "b": {"300 K": [610, 412, 218, 121], "600 K": [792, 594, 401, 242], "900 K": [867, 668, 471, 281]}, "c": {"300 K": [659, 461, 266, 94], "600 K": [742, 544, 346, 156], "900 K": [798, 600, 402, 210]}}, "conductivity_over_relaxation_time_1e18_per_ohm_m_s": {"300 K": [0.0097, 0.097, 0.93, 7.0], "600 K": [0.0062, 0.062, 0.6, 5.1], "900 K": [0.0042, 0.042, 0.42, 3.8]}, "conductivity_over_relaxation_time_by_axis_1e18_per_ohm_m_s": {"a": {"300 K": [0.00065, 0.0066, 0.07, 0.73], "600 K": [0.00062, 0.0062, 0.062, 0.59], "900 K": [0.00055, 0.0055, 0.055, 0.54]}, "b": {"300 K": [0.0055, 0.055, 0.49, 2.4], "600 K": [0.0034, 0.034, 0.33, 3.0], "900 K": [0.0029, 0.029, 0.29, 2.8]}, "c": {"300 K": [0.023, 0.23, 2.2, 18], "600 K": [0.015, 0.14, 1.4, 12], "900 K": [0.0092, 0.092, 0.9, 8.0]}}, "fermi_level_below_the_valence_band_top_eV": {"300 K": [-0.14, -0.08, -0.02, 0.07], "600 K": [-0.34, -0.23, -0.1, 0.03], "900 K": [-0.58, -0.4, -0.22, -0.03]}, "conductivity_mass_in_electron_masses": {"300 K": [2.9, 2.9, 3.0, 4.0], "600 K": [4.6, 4.6, 4.7, 5.5], "900 K": [6.7, 6.7, 6.8, 7.5]}, "seebeck_mass_in_electron_masses": {"300 K": [3.4, 3.4, 3.4, 3.5], "600 K": [3.7, 3.7, 3.8, 3.9], "900 K": [4.1, 4.1, 4.1, 4.2]}, "highest_power_factor_over_relaxation_time_1e10_W_per_m_K2_s": {"300 K": 7.9, "600 K": 16, "900 K": 20}, "doping_at_that_power_factor_per_cm3": {"300 K": 4e+20, "600 K": 1e+21, "900 K": 1e+21}, "seebeck_coefficient_at_that_power_factor_microvolt_per_K": {"300 K": 160, "600 K": 176, "900 K": 232}, "gap_of_these_bands_eV": 3.34}, "ground_state": {"method": "r²SCAN", "program": "dft", "energy_above_hull_meV_per_atom": 58, "magnetic_order": "none"}, "notes_on_the_results": {"notes": ["The bands have a gap of 3.34 eV, against a gap of 3.33 eV without spin–orbit coupling.", "Within 0.3 eV of their top, the valence bands have maxima at Γ (one valley), at a point near k = (0.99, 0.46, 0) (2 valleys, 0.10 eV lower), at a point near k = (0.5, 0.5, 0.38) (2 valleys, 0.15 eV lower), at the zone-boundary point k = (0.5, 0.5, 0.5) (one valley, 0.16 eV lower) and further off at other points. Here k is in the reciprocal axes of the conventional cell. Valleys with a barrier of under 15 meV between them count as one. Where two bands cross, the interpolation can make the crossing look like a valley.", "The sums count the calculated bands' states within 1.2 eV of the band edges, with BoltzTraP2's limit on the Fermi function's argument (fd._FD_XMAX) set to 60. For the second set, our script finds the mean squared velocity at each energy in bins of 0.005 meV, on up to eight randomly shifted k-meshes.", "BoltzTraP2 interpolated the bands from 448 k-points that symmetry leaves distinct, and misses further points near the edges by about 1 meV. The crystal's lattice planes lie up to 9.8 Å apart, so each k-point near a band edge was put on a line of 16 across the zone, at right angles to those planes. As a check, the sums were repeated with lines of half as many, and with a Fourier series that is smoother from one line to the next, each time with other random shifts. That changes the given tables of Seebeck coefficients and conductivities by 4% or less, with a coefficient's size taken as at least 86 μV/K and at most 500.", "The values without an axis are for grains of all orientations side by side. It can conduct under 5% as well along a as it does at best, so the coefficient there is of little use.", "The highest power factor is sought among the dopings of 10¹⁷ to 10²¹ per cm³ that give the coefficient the carriers' own sign, and leave the Fermi level within 0.5 eV of the gap. At 600 and 900 K it is still rising at one of those limits.", "The remaining notes are on the crystal's structure and ground state.", "Another structure of this formula, one from the Materials Project in space group Cmc2_1, lies 33 meV per atom below the crystal."]}, "run_times": {"this_property": ["r²SCAN+SOC single point with band energies, 3 runs (24 atoms, 32 k-points): from 26 s (bands at 35 k-points) to 49 s (bands at 61 k-points) on 16 vCPUs (AMD EPYC), summing to 1.7 min.", "r²SCAN+SOC single point with band energies, 2 runs (24 atoms, 32 k-points): 4.4 min (bands at 180 k-points) and 4.5 min (bands at 179 k-points) on 16 vCPUs (Intel Xeon).", "BoltzTraP2, band interpolation and Boltzmann transport, 3 runs (24 atoms, 20 bands): from 17 s (448 irreducible k-points) to 24 s (242 irreducible k-points) on 4 vCPUs, summing to 65 s.", "BoltzTraP2, band interpolation and search for valleys (24 atoms, 20 bands, 95 irreducible k-points): 3 s on 4 vCPUs (AMD EPYC).", "Together these used 2.9 vCPU-hours."]}}